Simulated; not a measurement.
{"material": "amorphous SiO₂/largely crystalline HfO₂ with an oxide layer of 75% Al and 25% Zr", "family": "dipole layers between amorphous silica and largely crystalline hafnia", "design": {"dopant": "Al", "codopant": "Zr", "share": 25}, "added_cations_1e14_per_cm2": {"Al": 5.44, "Zr": 1.81}, "method": "Learned potentials made this structure. NEP89 quenched the two films, and PET-MAD relaxed them, and then, with every mass set to 25 u, melted the middle of the stack at 5000 K, held it at 3200 K for 4.5 ps, cooled it to 1400 K in 9 ps and then to 100 K, and relaxed it. r²SCAN at 500 eV (PAW, Γ point, dipole correction) then relaxed it for up to 12 steps, towards 0.12 eV/Å. Atoms tagged 0 stayed where the potentials put them, and those tagged 2 moved as one body. The undoped stacks' and crystalline oxides' values were calculated beforehand in the DFT code, with the same PAW files. A threshold shift is the vacuum step of a blank, which is the same stack with a layer of HfO₂, less this stack's.", "check_against_measurements": "This method missed its check: for six elements, differences between mean shifts were 0.32 V off, where 0.25 was allowed and predicting no change gives 0.44. That supports a large change's direction, and not its size. The other quantities are unchecked. Measured with Al alone, in other stacks: +40 mV for each 10¹⁴/cm² (Suarez-Segovia et al., IEEE Electron Device Letters), and +0.12 V for 0.56 nm of its oxide (Zheng et al., IEEE Transactions on Electron Devices, 2022). No measured shift was compared for Zr.", "limits": "There is no silicon channel, gate metal or fixed charge, and the layer was put at the interface by hand. The potentials have no explicit long-range electrostatics. PET-MAD's energies favour large dipoles more than r²SCAN's do, so it probably exaggerates differences between layers. The slab's free faces can set its gap. The melt's height is fixed by an assumed volume for each oxide, which the added thickness mostly repeats.", "note": "This is one small glass. Its step scatters from glass to glass by 0.6 to 1.2 V, depending on the layer, so only the mean of many is a prediction. A state's shares are as the DFT code divides it among the atoms, and another division would give other shares.", "zero_of_the_shifts": "The blank only adds HfO₂ to HfO₂, which should shift nothing, yet its vacuum step lies 0.26 ± 0.05 V from that of the stack with no layer, for an unknown cause. So the zero of these shifts is unsure by about that much, and those from the blank were mostly more negative than the measured ones.", "threshold_shift_of_all_cells_V": {"mean": 0.137, "standard_error": 0.077, "cells": 126, "mean_from_the_stack_with_no_layer": 0.397}, "r2SCAN": {"vacuum_step_hafnia_less_silica_eV": -1.271, "slab_gap_eV": 4.191, "highest_filled_state_shares": {"Si": 0.0, "O": 0.94, "Hf": 0.03, "Al": 0.01, "Zr": 0.02}, "lowest_empty_state_shares": {"Si": 0.0, "O": 0.39, "Hf": 0.61, "Al": 0.0, "Zr": 0.0}, "threshold_shift_V": -0.257, "largest_force_left_eV_per_angstrom": 0.067, "dopants": {"Al": {"effective_coordination_number": 3.84, "oxygen_bond_angstrom": 1.76, "share_of_its_oxygens_on_Si": 0.35, "share_of_its_oxygens_on_Hf": 0.4}, "Zr": {"effective_coordination_number": 4.14, "oxygen_bond_angstrom": 2.018, "share_of_its_oxygens_on_Si": 0.11, "share_of_its_oxygens_on_Hf": 0.67}}, "Si_O_Si_bridges": 44, "oxygens_on_one_Si": 8, "O_O_bonds": 0}, "structure_from_the_learned_potentials": {"cell_angstrom": [10.5, 10.5, 29.0], "elements": "Si O O O O O O O O O Si O Si O O Si Si Si O O O O Si O O O O O Si O O Si O O O Si Si O O O O O O O O Si O Si O O Si Si Si O Si Si Si Si O O Si O O Si O O O Si O O Si O O O Hf Hf Hf O O Hf Hf O O O O Hf O O O Hf O O Hf O O O Hf O O Hf Hf Hf O Hf O O O O Hf O Hf O O O Hf Hf O O O O Hf O Hf O Hf O O O O Hf O O O O O O O Hf O O O O Hf Hf Al Al O O Al O Al O O O Al O O O O Al O Zr O O Zr", "tags": "101111111000101100001001001001001111110001001000101111111000110011000111211211111111222211121212121221211221222221112122212122121222112111211222111111111111111111111", "positions_angstrom": [[6.498, 4.226, 12.011], [1.604, 3.578, 8.788], [8.929, 1.469, 10.066], [0.055, 3.705, 11.352], [7.452, 5.529, 12.244], [8.092, 9.568, 9.834], [7.508, 0.315, 12.022], [5.599, 4.648, 10.688], [5.618, 9.371, 10.728], [5.848, 6.997, 9.151], [1.526, 3.075, 7.255], [8.261, 9.441, 5.524], [8.378, 1.611, 11.599], [1.726, 1.472, 7.19], [9.79, 6.861, 12.029], [0.326, 8.103, 11.846], [8.939, 3.014, 6.17], [4.393, 4.19, 7.197], [9.164, 0.213, 7.647], [5.529, 4.785, 6.138], [4.017, 0.865, 10.67], [5.599, 0.946, 6.352], [9.341, 0.075, 6.029], [10.359, 9.324, 12.757], [7.541, 5.536, 7.708], [2.897, 3.779, 6.591], [0.762, 5.161, 15.711], [0.413, 10.182, 5.767], [8.28, 0.438, 8.967], [1.809, 7.563, 12.218], [4.138, 5.215, 8.43], [7.196, 8.347, 6.156], [1.834, 5.388, 10.745], [7.494, 8.126, 11.982], [1.447, 0.614, 10.027], [10.278, 3.299, 12.923], [1.541, 9.536, 9.609], [5.722, 3.838, 13.408], [1.435, 9.415, 8.007], [3.192, 10.084, 6.119], [8.231, 4.339, 5.467], [9.759, 1.664, 12.649], [5.116, 2.912, 7.893], [6.744, 0.899, 8.682], [8.315, 6.627, 9.937], [7.1, 5.345, 6.148], [7.702, 2.66, 7.194], [7.386, 6.855, 8.652], [3.007, 9.05, 10.116], [7.171, 6.848, 5.468], [1.438, 3.876, 10.414], [4.89, 5.822, 9.752], [2.507, 1.259, 11.12], [7.481, 2.947, 11.687], [4.346, 9.95, 9.95], [8.252, 6.749, 11.558], [7.162, 9.469, 11.165], [1.708, 10.411, 6.751], [7.702, 8.119, 7.685], [9.097, 1.572, 5.378], [1.632, 3.893, 15.272], [3.47, 5.77, 12.96], [4.488, 10.1, 8.348], [6.295, 1.896, 7.491], [0.416, 8.606, 10.287], [2.035, 0.734, 12.544], [5.653, 8.899, 6.174], [4.717, 10.113, 6.739], [10.487, 3.394, 6.681], [1.153, 3.31, 13.814], [2.743, 6.363, 11.67], [3.941, 6.72, 10.665], [4.656, 6.002, 23.622], [1.468, 2.394, 19.743], [4.898, 5.821, 18.645], [6.094, 9.505, 22.095], [10.437, 2.344, 17.963], [6.279, 7.721, 17.918], [1.478, 2.709, 16.421], [7.775, 0.679, 19.482], [2.351, 7.583, 19.469], [8.745, 3.365, 17.256], [6.418, 2.258, 19.83], [6.183, 6.332, 20.041], [2.214, 6.004, 23.57], [0.844, 2.504, 22.09], [9.906, 9.504, 23.622], [4.98, 0.755, 21.804], [1.072, 7.876, 17.688], [5.457, 2.654, 18.07], [6.546, 4.445, 18.361], [10.228, 7.754, 21.807], [4.983, 9.612, 18.339], [4.981, 7.753, 21.808], [2.475, 5.666, 17.842], [10.23, 4.255, 21.806], [10.216, 9.325, 18.198], [2.214, 2.505, 23.563], [7.787, 5.736, 15.595], [8.76, 4.253, 23.199], [6.097, 2.504, 22.1], [8.345, 4.195, 19.29], [9.906, 6.004, 23.621], [7.716, 7.676, 19.478], [3.962, 1.064, 18.311], [4.98, 4.253, 21.807], [2.256, 0.752, 21.608], [3.583, 9.411, 19.726], [0.845, 6.005, 22.095], [2.214, 9.508, 23.568], [3.508, 4.252, 23.196], [7.465, 2.507, 23.577], [7.508, 4.25, 21.615], [3.896, 9.694, 16.414], [2.039, 4.474, 19.435], [7.89, 3.698, 15.447], [7.508, 0.759, 21.615], [8.905, 9.436, 19.734], [7.507, 7.754, 21.614], [4.655, 9.503, 23.619], [3.508, 0.752, 23.193], [9.128, 2.206, 19.606], [6.094, 6.003, 22.097], [3.587, 6.043, 20.073], [3.509, 7.752, 23.197], [7.464, 9.507, 23.568], [6.331, 9.572, 19.889], [2.258, 4.256, 21.609], [1.052, 9.418, 19.888], [8.759, 7.753, 23.198], [9.908, 2.503, 23.619], [10.228, 0.753, 21.803], [3.926, 7.686, 17.991], [9.085, 0.478, 17.554], [4.655, 2.501, 23.622], [4.017, 3.843, 18.706], [6.511, 0.632, 17.693], [2.375, 0.563, 19.533], [7.465, 6.005, 23.57], [5.818, 3.293, 16.103], [8.786, 6.041, 19.544], [2.257, 7.754, 21.613], [0.845, 9.504, 22.094], [8.76, 0.754, 23.198], [3.834, 7.978, 16.238], [3.683, 6.045, 14.606], [3.782, 1.752, 14.944], [0.135, 4.179, 18.656], [1.426, 6.44, 16.682], [2.521, 7.143, 15.449], [4.704, 3.196, 14.723], [7.416, 9.356, 15.542], [8.798, 8.008, 17.571], [2.499, 2.868, 11.076], [7.731, 0.398, 16.271], [3.281, 4.347, 15.14], [9.131, 3.906, 13.842], [7.906, 1.721, 15.222], [1.035, 6.142, 20.058], [0.543, 0.297, 13.283], [0.978, 0.241, 14.973], [7.268, 7.507, 16.154], [5.04, 6.935, 15.45], [1.187, 0.483, 17.841], [2.509, 0.764, 15.999]]}, "structure_after_r2SCAN": {"cell_angstrom": [10.5, 10.5, 29.0], "elements": "Si O O O O O O O O O Si O Si O O Si Si Si O O O O Si O O O O O Si O O Si O O O Si Si O O O O O O O O Si O Si O O Si Si Si O Si Si Si Si O O Si O O Si O O O Si O O Si O O O Hf Hf Hf O O Hf Hf O O O O Hf O O O Hf O O Hf O O O Hf O O Hf Hf Hf O Hf O O O O Hf O Hf O O O Hf Hf O O O O Hf O Hf O Hf O O O O Hf O O O O O O O Hf O O O O Hf Hf Al Al O O Al O Al O O O Al O O O O Al O Zr O O Zr", "tags": "101111111000101100001001001001001111110001001000101111111000110011000111211211111111222211121212121221211221222221112122212122121222112111211222111111111111111111111", "positions_angstrom": [[6.514, 4.281, 11.903], [1.604, 3.578, 8.788], [8.939, 1.474, 10.042], [-0.004, 3.748, 11.228], [7.459, 5.572, 12.143], [8.078, 9.576, 9.837], [7.496, 0.367, 12.005], [5.561, 4.683, 10.636], [5.592, 9.429, 10.755], [5.848, 6.997, 9.151], [1.526, 3.075, 7.255], [8.261, 9.441, 5.524], [8.364, 1.654, 11.559], [1.726, 1.472, 7.19], [9.791, 6.917, 12.02], [0.312, 8.168, 11.832], [8.939, 3.014, 6.17], [4.393, 4.19, 7.197], [9.164, 0.213, 7.647], [5.529, 4.785, 6.138], [4.009, 0.952, 10.62], [5.599, 0.946, 6.352], [9.341, 0.075, 6.029], [10.331, 9.374, 12.754], [7.541, 5.536, 7.708], [2.897, 3.779, 6.591], [0.733, 5.379, 15.424], [0.413, 10.182, 5.767], [8.28, 0.438, 8.967], [1.795, 7.612, 12.175], [4.138, 5.215, 8.43], [7.196, 8.347, 6.156], [1.769, 5.444, 10.684], [7.483, 8.164, 11.972], [1.437, 0.694, 9.969], [10.253, 3.388, 12.806], [1.527, 9.603, 9.601], [5.762, 3.948, 13.311], [1.435, 9.415, 8.007], [3.192, 10.084, 6.119], [8.231, 4.339, 5.467], [9.747, 1.74, 12.586], [5.116, 2.912, 7.893], [6.744, 0.899, 8.682], [8.353, 6.68, 9.909], [7.1, 5.345, 6.148], [7.702, 2.66, 7.194], [7.386, 6.855, 8.652], [2.982, 9.144, 10.152], [7.171, 6.848, 5.468], [1.411, 3.918, 10.376], [4.861, 5.856, 9.721], [2.494, 1.32, 11.077], [7.47, 2.993, 11.575], [4.337, 10.011, 9.95], [8.264, 6.808, 11.524], [7.144, 9.514, 11.164], [1.708, 10.411, 6.751], [7.702, 8.119, 7.685], [9.097, 1.572, 5.378], [1.613, 4.092, 15.079], [3.489, 5.797, 12.802], [4.488, 10.1, 8.348], [6.295, 1.896, 7.491], [0.392, 8.689, 10.283], [2.012, 0.74, 12.476], [5.653, 8.899, 6.174], [4.717, 10.113, 6.739], [10.487, 3.394, 6.681], [1.143, 3.429, 13.657], [2.702, 6.422, 11.568], [3.871, 6.795, 10.54], [4.61, 6.239, 23.306], [1.415, 2.634, 19.45], [4.846, 6.044, 18.344], [6.049, 9.742, 21.78], [10.368, 2.564, 17.681], [6.246, 8.022, 17.6], [1.466, 2.934, 16.239], [7.724, 0.909, 19.184], [2.301, 7.819, 19.159], [8.682, 3.57, 16.962], [6.342, 2.466, 19.559], [6.119, 6.605, 19.718], [2.169, 6.241, 23.255], [0.799, 2.741, 21.774], [9.861, 9.741, 23.306], [4.934, 0.992, 21.488], [1.044, 8.134, 17.367], [5.374, 2.876, 17.829], [6.496, 4.663, 18.102], [10.183, 7.991, 21.492], [4.949, 9.825, 18.038], [4.936, 7.99, 21.493], [2.399, 5.908, 17.544], [10.185, 4.492, 21.49], [10.17, 9.566, 17.883], [2.169, 2.742, 23.248], [7.712, 5.947, 15.285], [8.715, 4.49, 22.883], [6.052, 2.741, 21.784], [8.328, 4.434, 18.989], [9.861, 6.241, 23.306], [7.668, 7.919, 19.168], [3.86, 1.302, 17.955], [4.935, 4.49, 21.492], [2.21, 0.989, 21.292], [3.534, 9.657, 19.405], [0.8, 6.242, 21.78], [2.169, 9.745, 23.253], [3.463, 4.489, 22.88], [7.42, 2.744, 23.262], [7.463, 4.487, 21.299], [3.891, 9.898, 16.111], [1.976, 4.712, 19.126], [7.77, 3.905, 15.193], [7.462, 0.996, 21.299], [8.857, 9.675, 19.419], [7.462, 7.991, 21.298], [4.61, 9.74, 23.304], [3.463, 0.989, 22.878], [9.07, 2.431, 19.324], [6.049, 6.24, 21.782], [3.53, 6.274, 19.763], [3.464, 7.989, 22.882], [7.419, 9.744, 23.253], [6.282, 9.812, 19.594], [2.213, 4.493, 21.294], [1.001, 9.645, 19.584], [8.714, 7.99, 22.882], [9.863, 2.74, 23.303], [10.183, 0.99, 21.488], [3.886, 7.907, 17.7], [9.014, 0.712, 17.239], [4.61, 2.738, 23.306], [3.938, 4.081, 18.42], [6.447, 0.858, 17.403], [2.315, 0.794, 19.237], [7.42, 6.242, 23.255], [5.729, 3.486, 15.907], [8.72, 6.286, 19.265], [2.212, 7.991, 21.298], [0.8, 9.741, 21.778], [8.715, 0.99, 22.883], [3.815, 8.188, 15.95], [3.688, 6.195, 14.422], [3.701, 1.927, 14.672], [0.036, 4.407, 18.374], [1.372, 6.686, 16.374], [2.515, 7.343, 15.161], [4.64, 3.35, 14.532], [7.369, 9.586, 15.223], [8.774, 8.215, 17.266], [2.464, 2.932, 11.09], [7.647, 0.626, 15.972], [3.257, 4.522, 14.991], [9.115, 4.05, 13.676], [7.775, 1.941, 14.908], [0.982, 6.386, 19.74], [0.497, 0.378, 13.209], [0.89, 0.402, 14.899], [7.266, 7.743, 15.856], [5.024, 7.108, 15.229], [1.11, 0.712, 17.589], [2.496, 0.961, 15.806]]}, "run_times": ["melt and quench of 2 cells with the learned potential PET-MAD, 64 runs (165 atoms): 2,112 to 6,407 s each on 4 vCPUs (AMD EPYC, Intel Xeon).", "r²SCAN relaxation, 128 runs (165 atoms): 99 to 1,020 s each on 16 vCPUs (AMD EPYC, Intel Xeon).", "HSE06 single point, 3 runs (165 atoms): 383 to 416 s each on 16 vCPUs (AMD EPYC)."]}